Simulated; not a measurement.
{"formula": "Ba3Eu2Si2N6", "space_group": "C2/c", "property": "refractive index and optical absorption", "method": {"name": "r²SCAN by independent particles, moved to HSE06's gap, without excitons, local fields, phonons or spin–orbit coupling", "program": "dft", "known_error": "We have no test on magnets, and in our tests on 54 other crystals with direct gaps over 1.2 eV, it missed the refractive index measured below the gap by 3% on average."}, "notes": ["The onsets share the error of HSE06's gap. In our tests on three rock-salt chalcogenides of divalent europium, HSE06's gap was 1 to 1.5 eV narrower than the measured one, and we have no test on its other compounds.", "The remaining notes are on the crystal's structure and ground state.", "r²SCAN can make the volume of a compound of divalent Eu 5% too small.", "r²SCAN puts europium's filled 4f states too high, so the real gap may be much wider than r²SCAN's.", "r²SCAN can choose the wrong magnetic order, or give one to a crystal that really has none."], "caution": "Some of these results are doubtful; see the notes after them.", "values": {"refractive_index_at_long_wavelengths": 2.69, "electronic_permittivity": 7.23, "refractive_index_at_589_nm": 1.87, "refractive_index_at_589_nm_by_polarisation": {"along b": 1.73, "at 48° from c": 1.86, "at 36° from a": 2.03}, "birefringence_at_long_wavelengths": 0.172, "birefringence_at_589_nm": 0.299, "abbe_number": null, "onset_of_direct_absorption_at_1_per_μm_eV": 1.18, "onset_above_band_gap_eV": 0.07, "onset_of_direct_absorption_at_10_per_μm_eV": 1.43, "direct_absorption_at_589_nm_per_μm": 15, "efficiency_of_an_ideal_solar_cell_0.5_μm_thick_by_direct_absorption_percent": 31.0}, "structure": {"cell": {"a": 10.162, "b": 6.914, "c": 13.482, "beta": 101.71}, "sites": [["Ba", "4e", 0, 0.0962, 0.25], ["Ba", "8f", 0.0622, 0.2346, 0.9945], ["Eu", "8f", 0.1544, 0.4372, 0.7149], ["Si", "8f", 0.222, 0.3526, 0.4229], ["N", "8f", 0.0655, 0.4511, 0.3721], ["N", "8f", 0.1633, 0.0964, 0.654], ["N", "8f", 0.2135, 0.0939, 0.4454]], "relaxed_in": "r²SCAN", "starting_structure": "a guess, made by putting other elements into another crystal's structure, and relaxing or resizing it with learned potentials"}, "ground_state": {"method": "r²SCAN", "program": "dft", "energy_above_hull_meV_per_atom": 16, "magnetic_order": "ferromagnetic"}, "notes_on_the_results": {"notes": ["Every transition is moved up by 0.93 eV, which makes the least direct gap 1.13 eV, as in HSE06. That is also its band gap, to within 0.02 eV.", "The transition across r²SCAN's least direct gap, at Γ, is forbidden or nearly so: its Kane energy 2|p|²/m is under 0.01 eV. The first transition at that point whose mean Kane energy is 1 eV or more lies 2.64 eV higher.", "Some polarisation reaches 1 per μm at 1.15 eV, and at 1.24 eV all of them do, a spread of 0.10 eV. The first polarisation lies at 50° from a and the last along b, 90° apart.", "Up to 8 eV, the mean ε₂, smoothed by 0.1 eV, has peaks of 6.5 at 1.8 eV and 4.5 at 4.4 eV.", "Light of 589 nm lies above the direct gap, so the index there is the real part of a complex one, which we haven't tested and which can change fast with the wavelength. The mean index doesn't rise from 656 nm to 486, where it is 2.36 and 2.23, so it has no Abbe number.", "Sunlight (AM1.5G) offers 43.9 mA/cm² above the band gap of 1.12 eV, of which a film 500 nm thick on a mirror, with no reflection at its front, absorbs 41.0. With only the radiative loss of a perfect absorber with that gap, a film's efficiency would be 31.0%. That is as uncertain as the absorption near the edge.", "The shift exceeds the gap that it corrects, so the strength of the absorption near the edge is uncertain. Where that absorption is strong, the index is uncertain too, even at long wavelengths. In a magnet one shift for all transitions is crude, and those within an ion's own shell, which colour many such crystals, are missing. r²SCAN misplaces the f levels of Eu, so the transitions from or to them are unreliable."]}, "run_times": {"this_property": ["HSE06 single point with band energies (26 atoms, 18 k-points, bands at 5 k-points, spin-polarised): 2.4 min on 16 vCPUs (Intel Xeon).", "r²SCAN single point with independent-particle optics (26 atoms, 100 k-points, 286 bands, k·p interpolation between the k-points, spin-polarised): 3.5 min on 16 vCPUs (Intel Xeon).", "r²SCAN single point with independent-particle optics (26 atoms, 100 k-points, 1 k-point for the optics, 109 empty bands, spin-polarised): 2.9 min on 16 vCPUs (Intel Xeon).", "Together these used 2.3 vCPU-hours."]}}